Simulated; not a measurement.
{"series": "β-Hydride elimination from Et in GaEtZ2, in the gas", "what_changes": "the ligand Z, which stays", "about": "These values are gathered from the members' own records, and the series may have further members that aren't given here. A pair of members is compared in the methods that have both. The methods disagree on it if two put it in opposite orders, each by more than any stated margin, and it's otherwise too close to tell if one is within that margin. Signs are counted likewise. A percentage is null where the mean size is within the margin. Agreement between methods doesn't show that they're right.", "quantities": [{"quantity": "the reaction's enthalpy at 298 K, in kJ/mol", "methods_and_checks": ["Single points, in Gaussian bases, on PBE0-D3(BJ) structures, with shared vibrational and spin–orbit terms. CCSD(T) is in a triple-zeta basis, with MP2's correction to quadruple zeta. A member may never have been made. The check that follows covers only the members that are marked as within it. On 16 measured enthalpies of reductive elimination (of H2, CH4, SiH4 or a halogen, mostly from groups 13 and 14), ωB97M-V is off by a mean of 11 kJ/mol (3.7%), and passes the marks that were set beforehand."], "members": [{"member": "GaH2Et (Z = H)", "ωB97M-V": 110.7, "PBE0-D3(BJ)": 125.3, "r²SCAN-D4": 117.3, "ωB97M(2)": 113.0, "CCSD(T)": 109.9}, {"member": "GaMe2Et (Z = Me)", "ωB97M-V": 110.5, "PBE0-D3(BJ)": 124.3, "r²SCAN-D4": 116.2, "ωB97M(2)": 112.8, "CCSD(T)": 109.9}, {"member": "GaEt3 (Z = Et)", "ωB97M-V": 110.2, "PBE0-D3(BJ)": 123.9, "r²SCAN-D4": 115.8, "ωB97M(2)": 112.5, "CCSD(T)": 109.8}, {"member": "GaEtCl2 (Z = Cl)", "ωB97M-V": 124.8, "PBE0-D3(BJ)": 139.9, "r²SCAN-D4": 131.8, "ωB97M(2)": 127.6, "CCSD(T)": 124.3}], "agreement": {"margin": 4.0, "all methods": {"on_each_member's_sign": {"agree": 4, "disagree": 0}, "on_each_pair's_order": {"agree": 3, "disagree": 0, "too_close_to_tell": 3}}, "PBE0-D3(BJ) against ωB97M-V": {"on_each_member's_sign": {"agree": 4, "disagree": 0}, "on_each_pair's_order": {"agree": 3, "disagree": 0, "too_close_to_tell": 3}, "mean_difference": 14.3, "mean_absolute_difference_as_percent_of_the_mean_size": 12.5, "mean_absolute_difference_in_changes_between_members_as_percent_of_their_mean_size": 11.4}, "r²SCAN-D4 against ωB97M-V": {"on_each_member's_sign": {"agree": 4, "disagree": 0}, "on_each_pair's_order": {"agree": 3, "disagree": 0, "too_close_to_tell": 3}, "mean_difference": 6.23, "mean_absolute_difference_as_percent_of_the_mean_size": 5.5, "mean_absolute_difference_in_changes_between_members_as_percent_of_their_mean_size": 11.6}, "ωB97M(2) against ωB97M-V": {"on_each_member's_sign": {"agree": 4, "disagree": 0}, "on_each_pair's_order": {"agree": 3, "disagree": 0, "too_close_to_tell": 3}, "mean_difference": 2.42, "mean_absolute_difference_as_percent_of_the_mean_size": 2.1, "mean_absolute_difference_in_changes_between_members_as_percent_of_their_mean_size": 3.4}, "CCSD(T) against ωB97M-V": {"on_each_member's_sign": {"agree": 4, "disagree": 0}, "on_each_pair's_order": {"agree": 3, "disagree": 0, "too_close_to_tell": 3}, "mean_difference": -0.575, "mean_absolute_difference_as_percent_of_the_mean_size": 0.5, "mean_absolute_difference_in_changes_between_members_as_percent_of_their_mean_size": 3.0}}}, {"quantity": "the saddle point's enthalpy over the separate reactants at 298 K, in kJ/mol", "methods_and_checks": ["Single points, in Gaussian bases, on PBE0-D3(BJ) structures, with shared vibrational and spin–orbit terms. CCSD(T) is in a triple-zeta basis, with MP2's correction to quadruple zeta. A member may never have been made. The check that follows covers only the members that are marked as within it. A check on 9 measured activation energies (of β-hydride elimination from alkyls of B, Al and Ga, and of the decay of SiH4, Si2H6 and GeH4) missed its marks, as only 5 gave a saddle in PBE0. With ωB97M-V added for such saddles, 9 of the same cases give one, and ωB97M-V is off by a mean of 10 kJ/mol (6.3%), and most on Si2H6, whose saddle lies under its products. Its changes between like molecules are 83% off, and too few are clear for a verdict."], "members": [{"member": "GaH2Et (Z = H)", "note": "It's within the check.", "ωB97M-V": 136.9, "PBE0-D3(BJ)": 130.9, "r²SCAN-D4": 116.6, "ωB97M(2)": 137.7, "CCSD(T)": 134.9}, {"member": "GaMe2Et (Z = Me)", "note": "It's within the check.", "ωB97M-V": 149.5, "PBE0-D3(BJ)": 144.2, "r²SCAN-D4": 130.8, "ωB97M(2)": 150.2, "CCSD(T)": 147.6}, {"member": "GaEt3 (Z = Et)", "note": "It's within the check.", "ωB97M-V": 141.6, "PBE0-D3(BJ)": 137.0, "r²SCAN-D4": 123.3, "ωB97M(2)": 142.3, "CCSD(T)": 139.4}, {"member": "GaEtCl2 (Z = Cl)", "note": "It's within the check.", "ωB97M-V": 197.7, "PBE0-D3(BJ)": 194.1, "r²SCAN-D4": 185.0, "ωB97M(2)": 199.3, "CCSD(T)": 197.2}], "agreement": {"margin": 4.0, "all methods": {"on_each_member's_sign": {"agree": 4, "disagree": 0}, "on_each_pair's_order": {"agree": 6, "disagree": 0}}, "PBE0-D3(BJ) against ωB97M-V": {"on_each_member's_sign": {"agree": 4, "disagree": 0}, "on_each_pair's_order": {"agree": 6, "disagree": 0}, "mean_difference": -4.88, "mean_absolute_difference_as_percent_of_the_mean_size": 3.1, "mean_absolute_difference_in_changes_between_members_as_percent_of_their_mean_size": 4.2}, "r²SCAN-D4 against ωB97M-V": {"on_each_member's_sign": {"agree": 4, "disagree": 0}, "on_each_pair's_order": {"agree": 6, "disagree": 0}, "mean_difference": -17.5, "mean_absolute_difference_as_percent_of_the_mean_size": 11.2, "mean_absolute_difference_in_changes_between_members_as_percent_of_their_mean_size": 12.2}, "ωB97M(2) against ωB97M-V": {"on_each_member's_sign": {"agree": 4, "disagree": 0}, "on_each_pair's_order": {"agree": 6, "disagree": 0}, "mean_difference": 0.95, "mean_absolute_difference_as_percent_of_the_mean_size": 0.6, "mean_absolute_difference_in_changes_between_members_as_percent_of_their_mean_size": 1.5}, "CCSD(T) against ωB97M-V": {"on_each_member's_sign": {"agree": 4, "disagree": 0}, "on_each_pair's_order": {"agree": 6, "disagree": 0}, "mean_difference": -1.65, "mean_absolute_difference_as_percent_of_the_mean_size": 1.1, "mean_absolute_difference_in_changes_between_members_as_percent_of_their_mean_size": 2.7}}}]}